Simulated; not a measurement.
{"formula": "LiIO3", "space_group": "P6_3", "property": "electric field gradients and quadrupole couplings", "method": {"name": "r²SCAN", "program": "dft", "known_error": "In our tests on 74 crystals, 83 quadrupole couplings of various elements lay typically 10% from the measured ones, and within 25% four times in five, though small ones can be far off."}, "notes": ["The gradients are for atoms at rest. Vzz is the tensor's principal value of largest size. A coupling is the size of eQVzz/h, for the isotope's tabulated quadrupole moment Q (Stone, IAEA, INDC(NDS)-0833, 2021).", "Spin–orbit coupling is left out, which can move the gradients at and beside I. In our tests it moved some heavy elements' by next to nothing, and Bi's in Bi₂Se₃ by over half.", "The remaining notes are on the crystal's structure and ground state.", "The gap in r²SCAN is typically 20 to 30% too narrow, by our tests."], "structure": {"cell": {"a": 5.477, "c": 5.142}, "sites": [["Li", "2a", 0, 0, 0], ["I", "2b", "1/3", "2/3", 0.0716], ["O", "6c", 0.0956, 0.7551, 0.2376]], "relaxed_in": "r²SCAN", "starting_structure": "a measured one from the Crystallography Open Database"}, "values": {"sites": {"Li": {"Vzz_1e21_V_per_m2": 0.053, "asymmetry": 0.0, "isotope": "7Li", "quadrupole_coupling_size_MHz": 0.051, "highest_NQR_line_MHz": 0.026}, "I": {"Vzz_1e21_V_per_m2": -54.7, "asymmetry": 0.0, "Vzz_axis": "along c", "isotope": "127I", "quadrupole_coupling_size_MHz": 910, "highest_NQR_line_MHz": 273}, "O": {"Vzz_1e21_V_per_m2": 14.1, "asymmetry": 0.16, "isotope": "17O", "quadrupole_coupling_size_MHz": 8.71, "highest_NQR_line_MHz": 2.6}}}, "ground_state": {"method": "r²SCAN", "program": "dft", "energy_above_hull_meV_per_atom": 0, "magnetic_order": "none"}, "notes_on_the_results": {"notes": ["By Löwdin's projections, I's p orbital along the axis of Vzz holds 1.17 electrons, and the two across it 0.84 each on average. These counts move charge from anions to cations, so they compare only between sites with like neighbours, and to about 0.03 electron. In our tests such counts followed large changes of a gradient, but not always those of about 10%."]}, "run_times": {"this_property": ["r²SCAN single point with electric field gradients (10 atoms, 392 k-points): 8 s on 4 vCPUs (AMD EPYC).", "r²SCAN single point (10 atoms, 392 k-points): 11 s on 4 vCPUs (AMD EPYC).", "Together these used 76 vCPU-seconds."]}}